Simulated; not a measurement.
{"formula": "CsNaCoI4", "space_group": "P2_1/m", "property": "electric field gradients and quadrupole couplings", "method": {"name": "r²SCAN+U+rVV10 (U = 2.3 eV on Co)", "program": "dft", "known_error": "In our tests on 74 crystals, none a known magnet or with a U, 83 quadrupole couplings lay typically 10% from the measured ones, but small ones can be far off, and in four salts with nearly degenerate d orbitals Fe's Mössbauer splittings were mostly 1.6 to 3 times too large."}, "notes": ["The gradients are for atoms at rest. Vzz is the tensor's principal value of largest size. A coupling is the size of eQVzz/h, for the isotope's tabulated quadrupole moment Q (Stone, IAEA, INDC(NDS)-0833, 2021). A site's number counts its element's sites in the structure's order.", "Spin–orbit coupling is left out, which can move the gradients at and beside I. In our tests it moved some heavy elements' by next to nothing, and Bi's in Bi₂Se₃ by over half.", "The gradients are those of the magnetic state, whose order, uneven filling of the orbitals or slight distortion can give a site a gradient or an asymmetry that the structure's symmetry forbids. Where it makes a site's atoms differ, the largest is given. An NQR line leaves out the hyperfine field of that order, which would split it.", "The remaining notes are on the crystal's structure and ground state.", "In our tests on five chlorides and bromides, the gap in r²SCAN with a U was up to 1.5 eV too narrow.", "With spin–orbit coupling a gap in r²SCAN+U+rVV10 is usually too narrow, so it needn't be nearer the real one than the gap without.", "r²SCAN+U+rVV10 can choose the wrong magnetic order, or give one to a crystal that really has none."], "caution": "The crystal's structure or ground state is in some doubt; see the notes after the results.", "values": {"sites": {"Cs": {"Vzz_1e21_V_per_m2": -3.35, "asymmetry": 0.57, "isotope": "133Cs", "quadrupole_coupling_size_MHz": 0.278, "highest_NQR_line_MHz": 0.058}, "Na": {"Vzz_1e21_V_per_m2": -0.62, "asymmetry": 0.17, "isotope": "23Na", "quadrupole_coupling_size_MHz": 1.55, "highest_NQR_line_MHz": 0.78}, "Co": {"Vzz_1e21_V_per_m2": 0.64, "asymmetry": 0.18, "isotope": "59Co", "quadrupole_coupling_size_MHz": 6.55, "highest_NQR_line_MHz": 1.4}, "I1": {"Vzz_1e21_V_per_m2": 27.6, "asymmetry": 0.34, "Vzz_axis": "towards a neighbouring Co", "isotope": "127I", "quadrupole_coupling_size_MHz": 459, "highest_NQR_line_MHz": 135}, "I2": {"Vzz_1e21_V_per_m2": 24.6, "asymmetry": 0.13, "Vzz_axis": "towards a neighbouring Co", "isotope": "127I", "quadrupole_coupling_size_MHz": 409, "highest_NQR_line_MHz": 122}, "I3": {"Vzz_1e21_V_per_m2": 21.9, "asymmetry": 0.15, "Vzz_axis": "towards a neighbouring Co", "isotope": "127I", "quadrupole_coupling_size_MHz": 364, "highest_NQR_line_MHz": 109}}}, "structure": {"cell": {"a": 7.282, "b": 8.051, "c": 10.192, "beta": 109.36}, "sites": [["Cs", "2e", 0.2387, 0.25, 0.0614], ["Na", "2e", 0.2222, 0.25, 0.5545], ["Co", "2e", 0.7974, 0.25, 0.6805], ["I", "2e", 0.5545, 0.25, 0.4296], ["I", "2e", 0.6225, 0.25, 0.867], ["I", "4f", 0.0307, -0.005, 0.7185]], "relaxed_in": "r²SCAN+U+rVV10 (U = 2.3 eV on Co)", "starting_structure": "a calculated one from the Alexandria database"}, "ground_state": {"method": "r²SCAN+U+rVV10", "program": "dft", "energy_above_hull_meV_per_atom": 20, "magnetic_order": "antiferromagnetic"}, "notes_on_the_results": {"notes": ["By Löwdin's projections, I1's p orbital along the axis of Vzz holds 1.71 electrons, and the two across it 1.92 each on average; I2's p orbital along the axis of Vzz holds 1.73 electrons, and the two across it 1.88 each on average; I3's p orbital along the axis of Vzz holds 1.74 electrons, and the two across it 1.87 each on average. These counts move charge from anions to cations, so they compare only between sites with like neighbours, and to about 0.03 electron. In our tests such counts followed large changes of a gradient, but not always those of about 10%.", "The remaining notes are on the crystal's structure and ground state.", "The electrons with a U may settle in several states, and this is the lowest that a search found in this cell.", "The ground state's band edges weren't searched for again with spin–orbit coupling, so its gap with that may be too wide."]}, "run_times": {"this_property": ["r²SCAN+U+rVV10 single point with electric field gradients (28 atoms, 36 k-points, spin-polarised): 3.7 min on 16 vCPUs (Intel Xeon).", "r²SCAN+U+rVV10 single point (28 atoms, 36 k-points, spin-polarised): 6.7 min on 16 vCPUs (Intel Xeon).", "Together these used 2.8 vCPU-hours."]}}